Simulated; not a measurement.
{"formula": "Cs2SrMgI6", "space_group": "Fm-3m", "property": "spin–orbit splittings at the band edges", "method": {"name": "r²SCAN with spin–orbit coupling", "program": "dft", "known_error": "In our tests on 11 semiconductors with no atom heavier than tellurium, r²SCAN's split-off energies were typically 5% under the measured ones (in Carrier and Wei, arXiv:cond-mat/0403409), while its gaps are usually too narrow, and its spin splittings have had only one test against measurement (Sakano et al., arXiv:1205.3005)."}, "notes": ["The bands, and so the gap, were made self-consistent with spin–orbit coupling, with no atom moved.", "The crystal has an inversion, which with time reversal keeps every level twofold, so no band's spins are split.", "The remaining notes are on the crystal's structure and ground state.", "The gap of a halide in r²SCAN+rVV10 is typically 25 to 35% too narrow, by our tests.", "With spin–orbit coupling a gap in r²SCAN+rVV10 is usually too narrow, so it needn't be nearer the real one than the gap without."], "caution": "Some of these results are doubtful; see the notes after them.", "values": {"r²SCAN_gap_without_the_coupling_eV": 3.73, "r²SCAN_gap_with_the_coupling_eV": 3.52, "valence_top_at": "Γ", "conduction_bottom_at": "Γ", "valence_spin_splitting_meV": 0, "valence_spin_splitting_coefficient_α_eV_Å": 0, "conduction_spin_splitting_meV": 0, "conduction_spin_splitting_coefficient_α_eV_Å": 0}, "structure": {"cell": {"a": 12.134}, "sites": [["Cs", "8c", 0.25, 0.25, 0.25], ["Sr", "4a", 0, 0, 0], ["Mg", "4b", 0.5, 0.5, 0.5], ["I", "24e", 0.2619, 0, 0]], "relaxed_in": "r²SCAN+rVV10", "starting_structure": "a calculated one from the Alexandria database"}, "ground_state": {"method": "r²SCAN+rVV10", "program": "dft", "energy_above_hull_meV_per_atom": 40, "magnetic_order": "none"}, "notes_on_the_results": {"notes": ["Without the coupling, the valence edge at Γ is a threefold level. With it, the second pair of levels there lies under 1 meV lower than the first, and the third 242 meV lower. The closest fit to one threefold level has a split-off energy of 242 meV. That doesn't count as a value, since without the coupling another level lies 359 meV lower, and the coupling here may be strong enough to mingle the two.", "Without the coupling, the conduction edge isn't a threefold level that lies clear of the other bands, so it gets no split-off energy."]}, "run_times": {"this_property": ["r²SCAN single point, 2 runs (10 atoms): 7 s (3×3×3 k-mesh) and 12 s (5×5×5 k-mesh) on 4 vCPUs (Intel Xeon).", "r²SCAN single point with band energies, 2 runs (10 atoms, 3×3×3 k-mesh): 5 s (bands at 2 k-points) and 16 s (bands at 22 k-points) on 4 vCPUs.", "r²SCAN+SOC single point with band energies (10 atoms, 3×3×3 k-mesh, with a search for the band edges over many further k-points): 11 s on 16 vCPUs (Intel Xeon).", "Together these used 5.6 vCPU-minutes."]}}